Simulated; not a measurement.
{"formula": "Li4PtGaO6", "space_group": "C2", "property": "band gap", "method": {"name": "HSE06, without phonons or spin–orbit coupling", "program": "dft", "known_error": "In our one test on a magnet of a 4d or 5d metal HSE06's gap was about 2 eV wider than the measured one, and in 44 magnetic insulators of 3d metals it missed by 0.7 eV on average."}, "notes": ["HSE06 with spin–orbit coupling isn't set up here for magnets.", "Spin–orbit coupling, which is left out, may change this gap.", "Coordinates of k are in the reciprocal axes of the conventional cell.", "The remaining notes are on the crystal's structure and ground state.", "Without a U, r²SCAN can turn an insulating oxide or halide with moments into a metal.", "The magnetic orders were compared without spin–orbit coupling, which is strong on Pt, and can change which is lowest.", "r²SCAN can give a metal moments that are too large, or that the real one lacks, and can choose the wrong order."], "caution": "Some of these results are doubtful; see the notes after them.", "structure": {"cell": {"a": 5.099, "b": 8.821, "c": 5.055, "beta": 109.93}, "sites": [["Li", "2a", 0, 0, 0], ["Li", "2a", 0, 0.3185, 0], ["Li", "2a", 0, 0.6554, 0], ["Li", "2b", 0, 0.1589, 0.5], ["Pt", "2b", 0, 0.4916, 0.5], ["Ga", "2b", 0, 0.8254, 0.5], ["O", "4c", 0.2278, 0.6588, 0.7336], ["O", "4c", 0.2471, 0.8342, 0.2687], ["O", "4c", 0.2468, 0.4838, 0.269]], "relaxed_in": "r²SCAN", "starting_structure": "a calculated one from the Open Quantum Materials Database"}, "values": {"band_gap_eV": 0.33, "gap_type": "direct", "valence_top_at": "zone-boundary point k = (0, 1, 0)", "conduction_bottom_at": "zone-boundary point k = (0, 1, 0)", "least_direct_gap_eV": 0.33, "band_gap_with_spin_orbit_eV": null, "sizes_of_the_largest_moments_within_atomic_spheres_μB": {"Pt": 0.38, "O": 0.14}}, "ground_state": {"method": "r²SCAN", "program": "dft", "energy_above_hull_meV_per_atom": 4, "band_gap_eV": 0.0, "band_gap_with_spin_orbit_eV": 0.0, "magnetic_order": "ferromagnetic"}, "notes_on_the_results": {"notes": ["Both edges belong to the minority spin.", "HSE06 can hold up moments and open a false gap in a compound of a 4d or 5d metal that is really a metal, as many ruthenates and molybdates are.", "The remaining notes are on the crystal's structure and ground state.", "The ground state's Fermi level lies about 0.3 eV below a gap of about 2.7 eV, with 1 hole between them for every 12 atoms.", "Spin–orbit coupling takes the ground state's density of states at the Fermi level from 0.36 to 0.44 per eV per atom."]}, "run_times": {"this_property": ["HSE06 single point with band energies, 3 runs (12 atoms, 135 k-points, spin-polarised): from 81 s (bands at 5 k-points) to 3.0 min (bands at 16 k-points) on 16 vCPUs (Intel Xeon), summing to 6.3 min.", "PBEsol+U single point, 6 runs (12 atoms, 3×3×3 k-mesh, spin-polarised): 7 to 9 s each on 4 vCPUs (Intel Xeon), summing to 49 s.", "PBEsol+U search for the lowest filling of the orbitals (12 atoms, 3×3×3 k-mesh, spin-polarised, light settings): 9 s on 4 vCPUs (Intel Xeon).", "Together these used 1.7 vCPU-hours."]}}